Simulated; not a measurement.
{"formula": "Mg5Ga4", "space_group": "C2/m", "property": "orbital make-up of the electronic states", "method": {"name": "r²SCAN, with Löwdin's projections of the states", "program": "our DFT code", "known_error": "In our tests on 61 crystals, our DFT code and VASP agreed within 0.05 eV on a centre and 1 point on a share nine times in ten, but another choice of orbitals often changes a share by 10 to 60% of itself, and typically moves a centre by 0.1 eV, or by 0.3 for an early metal's d and 0.7 for a metal's p."}, "notes": ["Our DFT code projects the states on free atoms' orbitals, made orthogonal by Löwdin's method, and our own script averages over energy, so counts and shares are approximate.", "A shell's centre is the mean energy of the middle 80% of its filled states, over all its element's atoms, and its marks are the means around their 10% and 90% points. Its count includes its share of the bonds, so a formally empty shell has one too.", "Energies are from the Fermi level, and states are counted down to −17 eV. A shell may have gaps between its marks, so its centre is a mean and needn't be a level. Weight in a distant band can pull a mark far out, and the centre too.", "Densities of states are of both spins, and are converged to about 5%, except beside narrow peaks and in dips. Those at the Fermi level are averaged over about 0.1 eV, so beside a steep edge they take in its tail.", "The rest of the states lies in shells that aren't named, such as most elements' outer s, or in no orbital, as between the atoms. Most metals' empty p shells aren't projected on, so their neighbours' counts and shares take in part of that weight."], "values": {"filled_shells": {"Ga 4s": {"electrons_per_atom": 1.4, "centre_eV": -6.33, "lower_mark_eV": -9.1, "upper_mark_eV": -1.9}, "Ga 4p": {"electrons_per_atom": 3.1, "centre_eV": -2.72, "lower_mark_eV": -6.5, "upper_mark_eV": -0.5}}, "states_at_the_fermi_level_per_eV_per_atom": 0.38, "mean_states_per_eV_per_atom_in_ranges_from_the_fermi_level": {"−1.5 to 0 eV": 0.38, "−0.3 to 0 eV": 0.37, "0 to 0.3 eV": 0.34, "0 to 1.5 eV": 0.3}, "shares_at_the_fermi_level_percent": {"Ga 4p": 70, "Ga 4s": 9, "the rest": 21}, "states_at_the_fermi_level_per_eV_per_atom_of_its_element": {"Ga 4s": 0.079, "Ga 4p": 0.6}}, "structure": {"cell": {"a": 9.75, "b": 4.259, "c": 9.406, "beta": 112.87}, "sites": [["Mg", "2a", 0, 0, 0], ["Mg", "4i", 0.0983, 0, 0.3907], ["Mg", "4i", 0.2459, 0, 0.8348], ["Ga", "4i", 0.3764, 0, 0.3854], ["Ga", "4i", 0.4517, 0, 0.156]], "relaxed_in": "r²SCAN", "starting_structure": "a calculated one from the Alexandria database"}, "ground_state": {"method": "r²SCAN", "program": "our DFT code", "energy_above_hull_meV_per_atom": 35, "magnetic_order": "none"}, "notes_on_the_results": {"notes": ["Within 1.5 eV of the Fermi level the density of states, per eV and atom and averaged over about 0.1 eV, is highest (0.42) at −1.25 eV. Within 1.5 eV of the Fermi level it is lowest (0.24) at +0.60 eV."]}, "run_times": {"this_property": ["Our DFT code, r²SCAN single point with density of states (9 atoms, 10×10×10 k-mesh, 18×18×18 k-mesh for the density of states): 60 s on 16 vCPUs (AMD EPYC)."]}}